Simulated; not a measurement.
{"formula": "Ac2TlIn", "space_group": "Fm-3m", "property": "plasma frequency and Fermi velocity", "method": {"name": "r²SCAN", "program": "The DFT code and BoltzTraP2 26.3.1", "known_error": "In our tests on 28 metals, its plasma frequencies missed the measured ones by 13% in the median and were mostly too high, most of all in the magnets Fe and FeSn, at 1.7 and 2.6 times the measured."}, "notes": ["BoltzTraP2 interpolated the bands from 56 irreducible k-points. The sums over the Fermi surface are at 300 K, without spin–orbit coupling. The plasma frequency is Drude's, unscreened. All electrons are taken to have one mean free path λ, which isn't calculated. Correlations that make electrons heavier are left out."], "values": {"plasma_frequency_eV": 3.91, "rms_fermi_velocity_1e5_m_per_s": 5.44, "resistivity_times_mean_free_path_1e-16_ohm_m2": 19.7}, "structure": {"cell": {"a": 8.239}, "sites": [["Ac", "8c", 0.25, 0.25, 0.25], ["Tl", "4a", 0, 0, 0], ["In", "4b", 0.5, 0.5, 0.5]], "relaxed_in": "r²SCAN", "starting_structure": "a calculated one from the Materials Project"}, "ground_state": {"method": "r²SCAN", "program": "dft", "energy_above_hull_meV_per_atom": 44, "magnetic_order": "none"}, "notes_on_the_results": {"notes": ["On their own k-mesh, these sums have 0.69 states per eV and atom at the Fermi level."]}, "run_times": {"this_property": ["r²SCAN single point with band energies, 3 runs (4 atoms, 7×7×7 k-mesh): from 9 s (bands at 29 k-points) to 40 s (bands at 320 k-points) on 4 vCPUs (Intel Xeon), summing to 61 s.", "BoltzTraP2, band interpolation and Boltzmann transport, 2 runs (4 atoms, 4 bands): 9 s (29 irreducible k-points) and 9 s (56 irreducible k-points) on 4 vCPUs (Intel Xeon).", "Together these used 5.3 vCPU-minutes."]}}